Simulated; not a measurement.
{"material": "amorphous Lu₂O₃ on GaN", "family": "amorphous insulators on GaN and silicon carbide", "design": {"channel": "GaN", "host": "Lu", "guest": null, "share": 0.3, "nitrogen": 0}, "what": "one cell of amorphous Lu₂O₃", "formula": "Lu40O60", "method": "Quenched from the melt with the learned potential PET-MAD, which also gave the vibrations, and relaxed with its cell in r²SCAN (our DFT code). The gap with vibrations is from one snapshot, so its difference from the gap at rest is noisy. A gap is at Γ. It passes over one filled level for every 20 anions, and up to as many empty ones that are spread over fewer than ten atoms. The optical permittivity is from r²SCAN in VASP.", "check_against_measurements": {"summary": "Barriers for holes were compared with 18 photoemission values from three groups, mostly of simple oxides on GaN. A change of insulator within one group's values was 0.63 eV off, against 1.03 eV for predicting no change, but among the metal oxides alone it was hardly better than predicting no change. Barriers for electrons failed the same check (1.6 eV off, no better than no change), and oxynitrides, the interface's own dipole and the other properties are unchecked.", "properties": {"barrier for holes": {"bar": "missed, with an error in a change of 0.63 eV, where 0.5 was allowed and predicting no change gives 1.03", "least_change_taken_as_resolved": "0.65 eV"}}, "failed": {"barrier for electrons": "an error in a change of 1.63 eV, against a bar of 0.50 and 1.60 for predicting no change"}}, "known_limit": "Against 12 measured cases on GaN and SiC, ten of this method's conduction edges were within about 0.8 eV, as often high as low. MgO's was about 3 eV too low, and that of an oxide of Al and Ti 1.5 eV too high. So a change in the barrier for electrons between insulators was no better than predicting none.", "caveats": ["By our own rule, a cell is partly crystallised if its cations' strongest Bragg peak is over half a perfect crystal's. Glassy ones have 0.15 to 0.4 of it, and some lie between.", "The hybrid's gaps of these glasses can miss those of real films by about 2 eV either way. Silica's is 9.9 eV against a measured 8.9 (Afanas'ev and Stesmans, 2000), and MgO's barriers on GaN are 2.3 eV for holes and 0.1 for electrons, against a measured 1.2 and 2.8 (Supardan and colleagues, 2019)."], "quench_ps": 14.4, "partly_crystallised": false, "density_g_cm3": 9.135, "optical_permittivity_zz": 3.633, "gap_ev": {"r2scan": 3.653, "hse06": 4.802, "dielectric_dependent_pbe0": 5.771, "dielectric_dependent_pbe0_with_vibrations": 5.441}, "cations": {"Lu": {"anions_around": 5.975, "median_bond_angstrom": 2.22}}, "largest_force_left_ev_angstrom": 0.016, "structure_from_learned_potential": {"lattice_angstrom": [[11.281, 0.0, 0.0], [0.0, 11.281, 0.0], [0.0, 0.0, 11.281]], "sites_fractional": [["Lu", 0.4789, 0.0745, 0.3619], ["Lu", 0.8405, 0.0567, 0.2831], ["O", 0.3692, 0.4618, 0.7363], ["Lu", 0.7006, 0.7901, 0.5308], ["Lu", 0.7084, 0.2073, 0.823], ["O", 0.2742, 0.1551, 0.6926], ["Lu", 0.7552, 0.8008, 0.0738], ["Lu", 0.5799, 0.0375, 0.0783], ["O", 0.87, 0.7073, 0.5363], ["O", 0.1239, 0.4451, 0.9838], ["Lu", 0.9647, 0.2329, 0.5789], ["O", 0.8716, 0.457, 0.2186], ["Lu", 0.6161, 0.314, 0.3023], ["Lu", 0.7028, 0.0909, 0.5533], ["O", 0.121, 0.6655, 0.2712], ["O", 0.3956, 0.9105, 0.7657], ["O", 0.6973, 0.9386, 0.199], ["Lu", 0.7482, 0.5859, 0.841], ["O", 0.9364, 0.2785, 0.9724], ["O", 0.3478, 0.643, 0.0161], ["Lu", 0.4767, 0.6371, 0.6817], ["Lu", 0.2167, 0.0956, 0.5209], ["Lu", 0.9889, 0.4196, 0.8447], ["O", 0.3286, 0.1702, 0.3957], ["O", 0.422, 0.4164, 0.2491], ["O", 0.7076, 0.3884, 0.8891], ["O", 0.8716, 0.5124, 0.7123], ["O", 0.6295, 0.759, 0.7019], ["Lu", 0.4541, 0.5519, 0.4001], ["O", 0.3297, 0.6901, 0.7872], ["Lu", 0.2566, 0.8204, 0.6717], ["O", 0.3844, 0.6867, 0.5283], ["Lu", 0.5251, 0.4209, 0.8334], ["O", 0.3887, 0.6919, 0.2758], ["Lu", 0.7438, 0.4241, 0.5795], ["Lu", 0.9758, 0.8791, 0.5539], ["Lu", 0.9134, 0.0932, 0.0161], ["Lu", 0.0944, 0.082, 0.7885], ["O", 0.1037, 0.882, 0.7638], ["Lu", 0.0119, 0.5547, 0.1307], ["O", 0.1273, 0.2734, 0.4835], ["O", 0.6474, 0.4602, 0.4168], ["Lu", 0.2469, 0.7398, 0.1324], ["Lu", 0.4358, 0.7948, 0.9122], ["Lu", 0.7864, 0.3654, 0.0644], ["Lu", 0.0075, 0.8191, 0.2309], ["O", 0.1239, 0.5027, 0.7206], ["O", 0.5906, 0.1977, 0.4499], ["O", 0.081, 0.7173, 0.0385], ["O", 0.2776, 0.9207, 0.5033], ["O", 0.5624, 0.6098, 0.9087], ["O", 0.0526, 0.2663, 0.7436], ["O", 0.6185, 0.6847, 0.3974], ["O", 0.9212, 0.9136, 0.0834], ["O", 0.8262, 0.7634, 0.8902], ["O", 0.8667, 0.6947, 0.1937], ["O", 0.3005, 0.8745, 0.0095], ["Lu", 0.2542, 0.3336, 0.3362], ["Lu", 0.1027, 0.2729, 0.0796], ["O", 0.1888, 0.8939, 0.2381], ["O", 0.1164, 0.7346, 0.5451], ["Lu", 0.4173, 0.2746, 0.0923], ["O", 0.9082, 0.0119, 0.8457], ["O", 0.2619, 0.2174, 0.1611], ["O", 0.61, 0.888, 0.9576], ["O", 0.4401, 0.9588, 0.2102], ["Lu", 0.9381, 0.3149, 0.3189], ["Lu", 0.2689, 0.0219, 0.1129], ["O", 0.9196, 0.4169, 0.4905], ["O", 0.8559, 0.1559, 0.4399], ["O", 0.6255, 0.0546, 0.7312], ["O", 0.7806, 0.25, 0.6512], ["O", 0.5311, 0.246, 0.801], ["O", 0.6059, 0.9418, 0.4395], ["O", 0.8792, 0.5244, 0.978], ["O", 0.0454, 0.0579, 0.5977], ["O", 0.5306, 0.1769, 0.2048], ["O", 0.4188, 0.1095, 0.9871], ["Lu", 0.7339, 0.5807, 0.2736], ["Lu", 0.4946, 0.5576, 0.0925], ["O", 0.802, 0.9313, 0.6144], ["O", 0.774, 0.2436, 0.2317], ["O", 0.6193, 0.6941, 0.1556], ["O", 0.9383, 0.9169, 0.3728], ["Lu", 0.2446, 0.7623, 0.4027], ["O", 0.9835, 0.1556, 0.1959], ["Lu", 0.7233, 0.9034, 0.7923], ["Lu", 0.9979, 0.5769, 0.5796], ["Lu", 0.2365, 0.3685, 0.6362], ["Lu", 0.2646, 0.5352, 0.8813], ["O", 0.4055, 0.4204, 0.9799], ["O", 0.1187, 0.093, 0.9825], ["O", 0.7254, 0.1388, 0.0002], ["O", 0.6174, 0.509, 0.686], ["Lu", 0.4302, 0.091, 0.7917], ["O", 0.3143, 0.4442, 0.4788], ["O", 0.6404, 0.4495, 0.1549], ["Lu", 0.0, 0.8347, 0.9159], ["Lu", 0.5484, 0.8186, 0.2824], ["O", 0.0959, 0.3874, 0.2333]]}, "structure_after_r2scan": {"lattice_angstrom": [[11.229, -0.194, -0.21], [-0.194, 11.42, 0.112], [-0.21, 0.112, 11.29]], "sites_fractional": [["Lu", 0.4722, 0.0698, 0.3598], ["Lu", 0.8443, 0.0583, 0.2873], ["O", 0.3663, 0.4647, 0.735], ["Lu", 0.6951, 0.7857, 0.5358], ["Lu", 0.7105, 0.2084, 0.8212], ["O", 0.2699, 0.1587, 0.6927], ["Lu", 0.7552, 0.8039, 0.0751], ["Lu", 0.5803, 0.0399, 0.0792], ["O", 0.8662, 0.708, 0.5426], ["O", 0.1255, 0.4465, 0.9818], ["Lu", 0.9621, 0.2336, 0.5799], ["O", 0.8758, 0.4613, 0.2234], ["Lu", 0.6206, 0.311, 0.3068], ["Lu", 0.7004, 0.0866, 0.5544], ["O", 0.1233, 0.6692, 0.2731], ["O", 0.3899, 0.9177, 0.7675], ["O", 0.7025, 0.9395, 0.1977], ["Lu", 0.7514, 0.5857, 0.844], ["O", 0.9346, 0.277, 0.9716], ["O", 0.35, 0.6457, 0.0164], ["Lu", 0.4723, 0.6352, 0.6823], ["Lu", 0.2108, 0.0948, 0.5205], ["Lu", 0.9876, 0.4169, 0.8443], ["O", 0.3243, 0.1648, 0.3945], ["O", 0.4247, 0.4139, 0.2498], ["O", 0.7074, 0.3856, 0.889], ["O", 0.8696, 0.515, 0.7148], ["O", 0.6234, 0.7607, 0.7051], ["Lu", 0.4575, 0.5506, 0.3969], ["O", 0.3289, 0.6913, 0.7845], ["Lu", 0.2477, 0.8238, 0.6776], ["O", 0.388, 0.682, 0.5224], ["Lu", 0.5254, 0.4167, 0.8295], ["O", 0.3887, 0.695, 0.2783], ["Lu", 0.7413, 0.4245, 0.5843], ["Lu", 0.9738, 0.8781, 0.5586], ["Lu", 0.9116, 0.0916, 0.0163], ["Lu", 0.0911, 0.0841, 0.7885], ["O", 0.0942, 0.883, 0.7606], ["Lu", 0.0144, 0.5569, 0.1306], ["O", 0.1219, 0.2729, 0.4763], ["O", 0.649, 0.46, 0.4169], ["Lu", 0.2516, 0.7418, 0.1327], ["Lu", 0.4337, 0.8007, 0.9112], ["Lu", 0.787, 0.3613, 0.0671], ["Lu", 0.0109, 0.822, 0.2357], ["O", 0.1229, 0.4989, 0.7179], ["O", 0.5867, 0.1915, 0.4504], ["O", 0.0816, 0.7167, 0.0367], ["O", 0.2691, 0.9214, 0.5084], ["O", 0.5675, 0.603, 0.9081], ["O", 0.0517, 0.2652, 0.7467], ["O", 0.6224, 0.6822, 0.3946], ["O", 0.9261, 0.9131, 0.0843], ["O", 0.8245, 0.7635, 0.8952], ["O", 0.8685, 0.6954, 0.193], ["O", 0.2993, 0.8766, 0.0043], ["Lu", 0.2591, 0.3291, 0.3349], ["Lu", 0.1032, 0.275, 0.0797], ["O", 0.1939, 0.8956, 0.2322], ["O", 0.1151, 0.7333, 0.5469], ["Lu", 0.4195, 0.2766, 0.0945], ["O", 0.9023, 0.0128, 0.8465], ["O", 0.2635, 0.2143, 0.1585], ["O", 0.6095, 0.8913, 0.9585], ["O", 0.4434, 0.9568, 0.2053], ["Lu", 0.9458, 0.3204, 0.3224], ["Lu", 0.2672, 0.022, 0.1054], ["O", 0.919, 0.4171, 0.4945], ["O", 0.8517, 0.1499, 0.4449], ["O", 0.6266, 0.0535, 0.7339], ["O", 0.7819, 0.2505, 0.6513], ["O", 0.5344, 0.2492, 0.7765], ["O", 0.6018, 0.9375, 0.4379], ["O", 0.8831, 0.5197, 0.9787], ["O", 0.0403, 0.0603, 0.5994], ["O", 0.5322, 0.1751, 0.206], ["O", 0.4215, 0.1164, 0.9831], ["Lu", 0.7366, 0.5795, 0.2728], ["Lu", 0.5008, 0.5566, 0.0835], ["O", 0.7998, 0.9283, 0.6149], ["O", 0.778, 0.248, 0.2388], ["O", 0.6203, 0.6936, 0.1556], ["O", 0.9463, 0.9196, 0.3743], ["Lu", 0.2481, 0.7603, 0.4076], ["O", 0.9833, 0.1582, 0.1964], ["Lu", 0.723, 0.904, 0.7936], ["Lu", 0.9954, 0.5777, 0.5819], ["Lu", 0.2343, 0.3686, 0.6344], ["Lu", 0.2667, 0.533, 0.8811], ["O", 0.4045, 0.418, 0.9744], ["O", 0.1155, 0.0918, 0.9826], ["O", 0.725, 0.1446, 0.0041], ["O", 0.6154, 0.5118, 0.6835], ["Lu", 0.4295, 0.0961, 0.7903], ["O", 0.3198, 0.438, 0.4784], ["O", 0.6422, 0.4453, 0.1524], ["Lu", 0.0003, 0.8385, 0.9211], ["Lu", 0.5519, 0.8179, 0.2802], ["O", 0.1008, 0.3884, 0.229]]}, "run_times": ["r²SCAN and HSE06 on the channel's crystal in our DFT code (4 atoms): 11 s on 16 vCPUs (Intel Xeon).", "melt, quench and vibrations of the glass with PET-MAD, 6 runs (100 atoms): 776 to 1,995 s each on 4 vCPUs (AMD EPYC, Intel Xeon).", "r²SCAN relaxation of the glass in our DFT code, 6 runs (100 atoms): 135 to 831 s each on 16 vCPUs (AMD EPYC).", "levels of the glass in our DFT code, once with HSE06 and twice with dielectric-dependent PBE0, 6 runs (100 atoms): 531 to 915 s each on 16 vCPUs (AMD EPYC, Intel Xeon).", "melt and quench of the insulator on the channel with PET-MAD, 10 runs (282 atoms): 927 to 1,490 s each on 16 vCPUs (AMD EPYC, Intel Xeon).", "r²SCAN relaxation of the stack in our DFT code, 10 runs (372 atoms): 522 to 784 s each on 16 vCPUs (AMD EPYC, Intel Xeon)."]}